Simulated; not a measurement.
{"formula": "PdGeS3", "space_group": "C2/m", "property": "point defect", "of": {"defect": "Ge on S's site", "site": ["S", "4i", 0.4221, 0, 0.7073]}, "method": {"name": "HSE06 supercell at one k-point, with the atoms held where r²SCAN+rVV10 left them after a search in PBEsol, and corrected for its size", "program": "VASP 6.6.1, with our DFT code for the band gap and the permittivities, and pydefect 0.10.1 for the correction", "known_error": "This sort of defect wasn't checked systematically, but donors' levels deeper than 0.1 eV were 0.3 eV from measured ones on average, and anion vacancies' 0.5 eV."}, "notes": ["Charges from +2 to −2 were calculated, in a supercell of 50 atoms whose images lie 9.9 Å apart. There, at one mean-value k-point, away from Γ, VASP relaxed 16 defect structures with PBEsol, and then, with r²SCAN+rVV10, the best at each charge that the defect held. A relaxation stops, often at its first step in the second functional, once it is predicted to gain under 4 meV more in the first or 8 meV in the second, and that gain is counted. One that runs out of steps may have up to 50 meV left. The size correction (after Kumagai and Oba) uses a static permittivity of 5.9 to 11.2 by axis. Of three sites it is on the one that is lowest at a charge of −2, by 0.20 and 0.26 eV in PBEsol. Its other charges were started only there, and on another site its levels may differ.", "VASP then ran HSE06 on six of the defect's structures and on the perfect cell, with the atoms held. Those are the states that were stable in r²SCAN or might become so, and the hybrid hasn't tested any other charge. The valence-band top is the perfect cell's highest level, moved by r²SCAN's step from its k-point to the true top, and the gap of 2.2 eV is HSE06's by our DFT code.", "Only the nearest neighbours are listed, so longer bonds may be left out.", "The remaining notes are on the crystal's structure and ground state.", "The gap in r²SCAN+rVV10 is typically 20 to 30% too narrow, by our tests."], "caution": "Some of these results are doubtful; see the notes after them.", "structure": {"cell": {"a": 14.185, "b": 3.462, "c": 9.102, "beta": 106.76}, "sites": [["Pd", "4i", 0.1137, 0, 0.4724], ["Ge", "4i", 0.4145, 0, 0.1917], ["S", "4i", 0.1289, 0, 0.9679], ["S", "4i", 0.3227, 0, 0.3543], ["S", "4i", 0.4221, 0, 0.7073]], "relaxed_in": "r²SCAN+rVV10", "starting_structure": "a calculated one from the Materials Project"}, "values": {"host_band_gap_eV": 2.23, "stable_charges": [2, 0, -1, -2], "further_charges_may_be_stable": true, "transition_levels": [{"charges": "+2/0", "above_valence_band_eV": 0.58, "below_conduction_band_eV": 1.65}, {"charges": "0/-1", "above_valence_band_eV": 1.61, "below_conduction_band_eV": 0.62}, {"charges": "-1/-2", "above_valence_band_eV": 1.91, "below_conduction_band_eV": 0.31}]}, "ground_state": {"method": "r²SCAN+rVV10", "program": "our DFT code", "energy_above_hull_meV_per_atom": 0, "magnetic_order": "none"}, "notes_on_the_results": {"notes": ["As the Fermi level rises through the gap, the defect's charge seems to go from +2 to 0, then −1, then −2. (+2/0) lies 0.58 eV above the valence-band top and 1.65 eV below the conduction-band bottom. It takes more than one electron at once, but there the charge +1 lies 0.05 eV higher, so near that a negative U isn't shown. (0/−1) lies 1.61 eV above the valence-band top and 0.62 eV below the conduction-band bottom. (−1/−2) lies 1.91 eV above the valence-band top and 0.31 eV below the conduction-band bottom.", "Counting from the valence-band top, the study from r²SCAN+rVV10's energies, in the same gap, has (+2/+1) at 0.62 eV; (+1/0) at 0.70 eV; (0/−1) at 1.65 eV; (−1/−2) at 1.89 eV.", "At a charge of −2, it has 2 Pd at 2.45 to 2.48 Å, 1 Ge at 2.48 Å and 1 S at 2.98 Å, where S had 1 Ge at 2.23 Å and 2 Pd at 2.33 Å, and lies 0.6 Å off the site. At a charge of −1, with one unpaired electron and 58% of the atoms' spin on one Pd and one S, it has 2 Pd at 2.41 to 2.57 Å and 1 Ge at 2.54 Å, where S had 1 Ge at 2.23 Å and 2 Pd at 2.33 Å, and lies 0.6 Å off the site. At a charge of 0, it has 2 Pd at 2.51 to 2.59 Å and 1 Ge at 2.53 Å, where S had 1 Ge at 2.23 Å and 2 Pd at 2.33 Å, and lies 0.7 Å off the site. At a charge of +2, it has 2 S at 2.58 to 2.67 Å and 3 Pd at 2.72 to 3.11 Å, where S had 1 Ge at 2.23 Å and 2 Pd at 2.33 Å (of which 1 Ge is now 3.43 Å away), and lies 1.5 Å off the site.", "The study in r²SCAN has these doubts, which the hybrid hasn't tested. A separate search, for the crystal's doping limits, found this defect lower, with a formation energy at the valence-band top of 3.87 eV at a charge of −1, though perhaps on another site. So a stable charge or a level may be missing or wrong here."]}, "run_times": {"this_property": ["Our DFT code, r²SCAN single point, 2 runs (10 atoms): 12 s (60 k-points) and 22 s (225 k-points) on 4 vCPUs (AMD EPYC).", "Our DFT code, r²SCAN single point with band energies (10 atoms, 60 k-points, bands at 104 k-points): 7 s on 16 vCPUs (AMD EPYC).", "Our DFT code, r²SCAN single point with band energies, 3 runs (10 atoms): from 9 s (96 k-points, bands at 4 k-points) to 12 s (60 k-points, bands at 52 k-points) on 4 vCPUs (AMD EPYC), summing to 33 s.", "Our DFT code, HSE06 single point with band energies (10 atoms, 81 k-points, bands at 5 k-points): 1.8 min on 16 vCPUs (AMD EPYC).", "Our DFT code, r²SCAN DFPT Γ-point phonons, permittivity and Born charges with their ground state (10 atoms, 81 k-points, 192-point k-mesh for the density and further k-points of its own for the field's response): 65 s on 16 vCPUs (AMD EPYC).", "pydefect, finite-size charge corrections, 24 runs: 2 to 4 s each on 4 vCPUs, summing to 67 s.", "Its runs, timed or not, include those on the perfect crystal, and the semilocal search for the defect's structures."]}}